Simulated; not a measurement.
{"formula": "Fe2AsS3", "space_group": "Pm", "property": "altermagnetism and spin splitting", "method": {"name": "r²SCAN", "program": "dft", "known_error": "Its classing of a given order agreed with a second analysis for all 137 antiferromagnets in our tests, so it is as sure as the calculated order and structure."}, "notes": ["The remaining notes are on the crystal's structure and ground state.", "Without a U, r²SCAN can turn an insulating sulfide or selenide with moments into a metal, as r²SCAN did GaV₄S₈ in our tests, though most such metals had no gap in HSE06 either.", "r²SCAN can give a metal moments that are too large, or that the real one lacks, and can choose the wrong order."], "values": {"is_altermagnet": false, "largest_spin_moment_within_a_sphere_μB": 1.0}, "structure": {"cell": {"a": 4.624, "b": 3.323, "c": 5.554, "beta": 91.87}, "sites": [["Fe", "1a", 0, 0, 0], ["Fe", "1b", 0.4836, 0.5, 0.5127], ["As", "1a", 0.7996, 0, 0.3737], ["S", "1a", 0.1857, 0, 0.637], ["S", "1b", 0.2902, 0.5, 0.1315], ["S", "1b", 0.6986, 0.5, 0.8805]], "relaxed_in": "r²SCAN", "starting_structure": "a calculated one from the Materials Project"}, "ground_state": {"method": "r²SCAN", "program": "dft", "energy_above_hull_meV_per_atom": 45, "magnetic_order": "antiferromagnetic"}, "notes_on_the_results": {"notes": ["In the calculated order, spins are parallel out to 4.62 Å, and opposed in all of the Fe2–Fe2 pairs at 5.55 Å and in none at 5.69 Å. An element's sites are numbered as they come in the structure. The real crystal's pattern can be another.", "It isn't an altermagnet, since a translation takes one spin's atoms to the other's, which makes the two spins' bands the same at every k-point. None of the orders that were searched is one."]}}